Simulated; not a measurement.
{"material": "amorphous Al₀.₅Dy₀.₅O₁.₀₉N₀.₂₇ on 4H-SiC", "family": "amorphous insulators on GaN and silicon carbide", "design": {"channel": "4H-SiC", "host": "Al", "guest": "Dy", "share": 0.5, "nitrogen": 0.2}, "what": "one periodic stack of amorphous Al₀.₅Dy₀.₅O₁.₀₉N₀.₂₇ and 4H-SiC(0001), with two interfaces", "formula": "Al22Dy22C120H24N14O57Si120", "method": "Quenched from the melt with the learned potential PET-MAD, and partly relaxed in r²SCAN (our DFT code) with the channel's inner planes held. The barriers use this stack's line-up, HSE06 edges for the channel, and dielectric-dependent PBE0 edges for the vibrating glass. The channel is two mirrored halves, whose backs are capped with hydrogen and face each other across a gap.", "check_against_measurements": {"summary": "Barriers for holes were compared with 18 photoemission values from three groups, mostly of simple oxides on GaN. A change of insulator within one group's values was 0.63 eV off, against 1.03 eV for predicting no change, but among the metal oxides alone it was hardly better than predicting no change. Barriers for electrons failed the same check (1.6 eV off, no better than no change), and oxynitrides, the interface's own dipole and the other properties are unchecked.", "properties": {"barrier for holes": {"bar": "missed, with an error in a change of 0.63 eV, where 0.5 was allowed and predicting no change gives 1.03", "least_change_taken_as_resolved": "0.65 eV"}}, "failed": {"barrier for electrons": "an error in a change of 1.63 eV, against a bar of 0.50 and 1.60 for predicting no change"}}, "known_limit": "Against 12 measured cases on GaN and SiC, ten of this method's conduction edges were within about 0.8 eV, as often high as low. MgO's was about 3 eV too low, and that of an oxide of Al and Ti 1.5 eV too high. So a change in the barrier for electrons between insulators was no better than predicting none. Where our DFT code holds a lanthanide's 4f shell in the core, it uses pslibrary's PAW files with an added f projector. That projector was set by agreement with VASP, so a repeat in VASP isn't wholly independent.", "caveats": ["The learned potential treated Dy as Y. DFT has Dy with its 4f shell in the core, so the edges leave out any 4f levels.", "By our own rule, a cell is partly crystallised if its cations' strongest Bragg peak is over half a perfect crystal's. Glassy ones have 0.15 to 0.4 of it, and some lie between.", "The hybrid's gaps of these glasses can miss those of real films by about 2 eV either way. Silica's is 9.9 eV against a measured 8.9 (Afanas'ev and Stesmans, 2000), and MgO's barriers on GaN are 2.3 eV for holes and 0.1 for electrons, against a measured 1.2 and 2.8 (Supardan and colleagues, 2019)."], "against_photoemission": "This very pair wasn't compared. In the check's Al₂O₃ on 4H-SiC, the insulator's conduction edge over the channel's valence edge is 0.82 eV below one group's measured value, and the barrier for holes is 0.71 eV above one group's measured value. In the check's Al₂Hf₂O₇ on 4H-SiC, the insulator's conduction edge over the channel's valence edge is 0.24 eV below one group's measured value, and the barrier for holes is 1.01 eV above one group's measured value. Nitrogen moves the valence edge, and this design may miss by another amount.", "quench_ps": 13.8, "partly_crystallised": false, "strongest_bragg_peak_of_the_cations": 0.216, "barriers_ev": {"electrons": -0.143, "holes": 1.869}, "r2scan_gap_at_one_k_point_ev": 2.334, "largest_force_left_ev_angstrom": 0.034, "structure_from_learned_potential": {"lattice_angstrom": [[9.228, 5.328, 0.0], [-9.228, 5.328, 0.0], [0.0, 0.0, 45.088]], "sites_fractional": [["Si", 0.9993, 0.5001, 0.6073], ["Si", 0.1695, 0.8332, 0.6077], ["Si", 0.995, 0.9968, 0.6079], ["Si", 0.1617, 0.3304, 0.6082], ["Si", 0.3336, 0.6704, 0.6085], ["Si", 0.3297, 0.1652, 0.6102], ["Si", 0.501, 0.5019, 0.6096], ["Si", 0.6664, 0.8364, 0.6079], ["Si", 0.5043, 0.0027, 0.608], ["Si", 0.6666, 0.3347, 0.6099], ["Si", 0.8385, 0.6688, 0.6082], ["Si", 0.8341, 0.1703, 0.6062], ["C", 0.1663, 0.6663, 0.5936], ["C", 0.3356, 0.0023, 0.5949], ["C", 0.1649, 0.1658, 0.5948], ["C", 0.3321, 0.4993, 0.5954], ["C", 0.5003, 0.8348, 0.5938], ["C", 0.4982, 0.3331, 0.5959], ["C", 0.6686, 0.6685, 0.5952], ["C", 0.8316, 0.0013, 0.5934], ["C", 0.6672, 0.1698, 0.5938], ["C", 0.8322, 0.5, 0.5942], ["C", 0.0025, 0.8341, 0.5938], ["C", 0.0007, 0.3348, 0.5931], ["Si", 0.1666, 0.6666, 0.552], ["Si", 0.3338, 0.0007, 0.5525], ["Si", 0.1667, 0.1666, 0.5525], ["Si", 0.333, 0.4996, 0.5527], ["Si", 0.5, 0.8336, 0.5521], ["Si", 0.4994, 0.3331, 0.553], ["Si", 0.6669, 0.6668, 0.5526], ["Si", 0.8328, 0.0, 0.5518], ["Si", 0.6664, 0.1674, 0.552], ["Si", 0.8328, 0.4999, 0.5523], ["Si", 0.0004, 0.8333, 0.5521], ["Si", 0.0004, 0.3337, 0.5516], ["C", 0.1667, 0.5, 0.5381], ["C", 0.3333, 0.8333, 0.5381], ["C", 0.1667, 1.0, 0.5381], ["C", 0.3333, 0.3333, 0.5381], ["C", 0.5, 0.6667, 0.5381], ["C", 0.5, 0.1667, 0.5381], ["C", 0.6667, 0.5, 0.5381], ["C", 0.8333, 0.8333, 0.5381], ["C", 0.6667, 1.0, 0.5381], ["C", 0.8333, 0.3333, 0.5381], ["C", 0.0, 0.6667, 0.5381], ["C", 0.0, 0.1667, 0.5381], ["Si", 0.1667, 0.5, 0.4961], ["Si", 0.3333, 0.8333, 0.4961], ["Si", 0.1667, 1.0, 0.4961], ["Si", 0.3333, 0.3333, 0.4961], ["Si", 0.5, 0.6667, 0.4961], ["Si", 0.5, 0.1667, 0.4961], ["Si", 0.6667, 0.5, 0.4961], ["Si", 0.8333, 0.8333, 0.4961], ["Si", 0.6667, 1.0, 0.4961], ["Si", 0.8333, 0.3333, 0.4961], ["Si", 0.0, 0.6667, 0.4961], ["Si", 0.0, 0.1667, 0.4961], ["C", 0.1667, 0.6667, 0.4821], ["C", 0.3333, 0.0, 0.4821], ["C", 0.1667, 0.1667, 0.4821], ["C", 0.3333, 0.5, 0.4821], ["C", 0.5, 0.8333, 0.4821], ["C", 0.5, 0.3333, 0.4821], ["C", 0.6667, 0.6667, 0.4821], ["C", 0.8333, 0.0, 0.4821], ["C", 0.6667, 0.1667, 0.4821], ["C", 0.8333, 0.5, 0.4821], ["C", 0.0, 0.8333, 0.4821], ["C", 0.0, 0.3333, 0.4821], ["Si", 0.1667, 0.6667, 0.4403], ["Si", 0.3333, 0.0, 0.4403], ["Si", 0.1667, 0.1667, 0.4403], ["Si", 0.3333, 0.5, 0.4403], ["Si", 0.5, 0.8333, 0.4403], ["Si", 0.5, 0.3333, 0.4403], ["Si", 0.6667, 0.6667, 0.4403], ["Si", 0.8333, 0.0, 0.4403], ["Si", 0.6667, 0.1667, 0.4403], ["Si", 0.8333, 0.5, 0.4403], ["Si", 0.0, 0.8333, 0.4403], ["Si", 0.0, 0.3333, 0.4403], ["C", 1.0, 0.5, 0.4264], ["C", 0.1667, 0.8333, 0.4264], ["C", 0.0, 0.0, 0.4264], ["C", 0.1667, 0.3333, 0.4264], ["C", 0.3333, 0.6667, 0.4264], ["C", 0.3333, 0.1667, 0.4264], ["C", 0.5, 0.5, 0.4264], ["C", 0.6667, 0.8333, 0.4264], ["C", 0.5, 1.0, 0.4264], ["C", 0.6667, 0.3333, 0.4264], ["C", 0.8333, 0.6667, 0.4264], ["C", 0.8333, 0.1667, 0.4264], ["Si", 1.0, 0.5, 0.3844], ["Si", 0.1667, 0.8333, 0.3844], ["Si", 0.0, 0.0, 0.3844], ["Si", 0.1667, 0.3333, 0.3844], ["Si", 0.3333, 0.6667, 0.3844], ["Si", 0.3333, 0.1667, 0.3844], ["Si", 0.5, 0.5, 0.3844], ["Si", 0.6667, 0.8333, 0.3844], ["Si", 0.5, 1.0, 0.3844], ["Si", 0.6667, 0.3333, 0.3844], ["Si", 0.8333, 0.6667, 0.3844], ["Si", 0.8333, 0.1667, 0.3844], ["C", 0.1667, 0.6667, 0.3704], ["C", 0.3333, 0.0, 0.3704], ["C", 0.1667, 0.1667, 0.3704], ["C", 0.3333, 0.5, 0.3704], ["C", 0.5, 0.8333, 0.3704], ["C", 0.5, 0.3333, 0.3704], ["C", 0.6667, 0.6667, 0.3704], ["C", 0.8333, 0.0, 0.3704], ["C", 0.6667, 0.1667, 0.3704], ["C", 0.8333, 0.5, 0.3704], ["C", 0.0, 0.8333, 0.3704], ["C", 0.0, 0.3333, 0.3704], ["H", 0.1667, 0.6667, 0.3467], ["H", 0.3333, 0.0, 0.3467], ["H", 0.1667, 0.1667, 0.3467], ["H", 0.3333, 0.5, 0.3467], ["H", 0.5, 0.8333, 0.3467], ["H", 0.5, 0.3333, 0.3467], ["H", 0.6667, 0.6667, 0.3467], ["H", 0.8333, 0.0, 0.3467], ["H", 0.6667, 0.1667, 0.3467], ["H", 0.8333, 0.5, 0.3467], ["H", 0.0, 0.8333, 0.3467], ["H", 0.0, 0.3333, 0.3467], ["Si", 0.0085, 0.5072, 0.9999], ["Si", 0.1647, 0.8316, 0.0005], ["Si", 0.0044, 0.0036, 0.0005], ["Si", 0.1703, 0.3334, 0.9977], ["Si", 0.3411, 0.6728, 0.0024], ["Si", 0.3354, 0.1672, 0.9995], ["Si", 0.4993, 0.5061, 0.9996], ["Si", 0.6714, 0.8453, 0.9973], ["Si", 0.5034, 0.0041, 0.0017], ["Si", 0.6691, 0.3437, 0.9977], ["Si", 0.8337, 0.6784, 0.0011], ["Si", 0.8393, 0.1773, 0.9997], ["C", 0.172, 0.67, 0.0149], ["C", 0.3344, 0.0014, 0.0143], ["C", 0.1697, 0.1688, 0.0138], ["C", 0.3332, 0.5023, 0.0141], ["C", 0.5061, 0.8394, 0.0144], ["C", 0.5017, 0.3382, 0.0128], ["C", 0.6652, 0.674, 0.0134], ["C", 0.8376, 0.0066, 0.0131], ["C", 0.6694, 0.1752, 0.0129], ["C", 0.8376, 0.5075, 0.0123], ["C", 0.0021, 0.8378, 0.015], ["C", 0.006, 0.3396, 0.0134], ["Si", 0.1675, 0.6669, 0.0563], ["Si", 0.3333, 0.0003, 0.0559], ["Si", 0.1671, 0.1671, 0.0556], ["Si", 0.3328, 0.4997, 0.0558], ["Si", 0.5016, 0.8342, 0.0562], ["Si", 0.5004, 0.334, 0.0552], ["Si", 0.666, 0.6684, 0.0555], ["Si", 0.8339, 0.0008, 0.0553], ["Si", 0.6671, 0.1688, 0.0554], ["Si", 0.8337, 0.5008, 0.0552], ["Si", 0.0005, 0.8344, 0.0563], ["Si", 0.0016, 0.3345, 0.0554], ["C", 0.1667, 0.5, 0.0697], ["C", 0.3333, 0.8333, 0.0697], ["C", 0.1667, 1.0, 0.0697], ["C", 0.3333, 0.3333, 0.0697], ["C", 0.5, 0.6667, 0.0697], ["C", 0.5, 0.1667, 0.0697], ["C", 0.6667, 0.5, 0.0697], ["C", 0.8333, 0.8333, 0.0697], ["C", 0.6667, 1.0, 0.0697], ["C", 0.8333, 0.3333, 0.0697], ["C", 0.0, 0.6667, 0.0697], ["C", 0.0, 0.1667, 0.0697], ["Si", 0.1667, 0.5, 0.1117], ["Si", 0.3333, 0.8333, 0.1117], ["Si", 0.1667, 1.0, 0.1117], ["Si", 0.3333, 0.3333, 0.1117], ["Si", 0.5, 0.6667, 0.1117], ["Si", 0.5, 0.1667, 0.1117], ["Si", 0.6667, 0.5, 0.1117], ["Si", 0.8333, 0.8333, 0.1117], ["Si", 0.6667, 1.0, 0.1117], ["Si", 0.8333, 0.3333, 0.1117], ["Si", 0.0, 0.6667, 0.1117], ["Si", 0.0, 0.1667, 0.1117], ["C", 0.1667, 0.6667, 0.1257], ["C", 0.3333, 0.0, 0.1257], ["C", 0.1667, 0.1667, 0.1257], ["C", 0.3333, 0.5, 0.1257], ["C", 0.5, 0.8333, 0.1257], ["C", 0.5, 0.3333, 0.1257], ["C", 0.6667, 0.6667, 0.1257], ["C", 0.8333, 0.0, 0.1257], ["C", 0.6667, 0.1667, 0.1257], ["C", 0.8333, 0.5, 0.1257], ["C", 0.0, 0.8333, 0.1257], ["C", 0.0, 0.3333, 0.1257], ["Si", 0.1667, 0.6667, 0.1675], ["Si", 0.3333, 0.0, 0.1675], ["Si", 0.1667, 0.1667, 0.1675], ["Si", 0.3333, 0.5, 0.1675], ["Si", 0.5, 0.8333, 0.1675], ["Si", 0.5, 0.3333, 0.1675], ["Si", 0.6667, 0.6667, 0.1675], ["Si", 0.8333, 0.0, 0.1675], ["Si", 0.6667, 0.1667, 0.1675], ["Si", 0.8333, 0.5, 0.1675], ["Si", 0.0, 0.8333, 0.1675], ["Si", 0.0, 0.3333, 0.1675], ["C", 1.0, 0.5, 0.1814], ["C", 0.1667, 0.8333, 0.1814], ["C", 0.0, 0.0, 0.1814], ["C", 0.1667, 0.3333, 0.1814], ["C", 0.3333, 0.6667, 0.1814], ["C", 0.3333, 0.1667, 0.1814], ["C", 0.5, 0.5, 0.1814], ["C", 0.6667, 0.8333, 0.1814], ["C", 0.5, 1.0, 0.1814], ["C", 0.6667, 0.3333, 0.1814], ["C", 0.8333, 0.6667, 0.1814], ["C", 0.8333, 0.1667, 0.1814], ["Si", 1.0, 0.5, 0.2234], ["Si", 0.1667, 0.8333, 0.2234], ["Si", 0.0, 0.0, 0.2234], ["Si", 0.1667, 0.3333, 0.2234], ["Si", 0.3333, 0.6667, 0.2234], ["Si", 0.3333, 0.1667, 0.2234], ["Si", 0.5, 0.5, 0.2234], ["Si", 0.6667, 0.8333, 0.2234], ["Si", 0.5, 1.0, 0.2234], ["Si", 0.6667, 0.3333, 0.2234], ["Si", 0.8333, 0.6667, 0.2234], ["Si", 0.8333, 0.1667, 0.2234], ["C", 0.1667, 0.6667, 0.2374], ["C", 0.3333, 0.0, 0.2374], ["C", 0.1667, 0.1667, 0.2374], ["C", 0.3333, 0.5, 0.2374], ["C", 0.5, 0.8333, 0.2374], ["C", 0.5, 0.3333, 0.2374], ["C", 0.6667, 0.6667, 0.2374], ["C", 0.8333, 0.0, 0.2374], ["C", 0.6667, 0.1667, 0.2374], ["C", 0.8333, 0.5, 0.2374], ["C", 0.0, 0.8333, 0.2374], ["C", 0.0, 0.3333, 0.2374], ["H", 0.1667, 0.6667, 0.2611], ["H", 0.3333, 0.0, 0.2611], ["H", 0.1667, 0.1667, 0.2611], ["H", 0.3333, 0.5, 0.2611], ["H", 0.5, 0.8333, 0.2611], ["H", 0.5, 0.3333, 0.2611], ["H", 0.6667, 0.6667, 0.2611], ["H", 0.8333, 0.0, 0.2611], ["H", 0.6667, 0.1667, 0.2611], ["H", 0.8333, 0.5, 0.2611], ["H", 0.0, 0.8333, 0.2611], ["H", 0.0, 0.3333, 0.2611], ["O", 0.8411, 0.1856, 0.6428], ["N", 0.2499, 0.3258, 0.7825], ["O", 0.0325, 0.3493, 0.7494], ["O", 0.9944, 0.4898, 0.6437], ["O", 0.3434, 0.8599, 0.9227], ["N", 0.6658, 0.0755, 0.9067], ["Dy", 0.3498, 0.9925, 0.6752], ["Al", 0.5449, 0.4962, 0.8393], ["N", 0.0129, 0.6048, 0.7339], ["Al", 0.9786, 0.3326, 0.6653], ["O", 0.1409, 0.3217, 0.6458], ["N", 0.6799, 0.872, 0.9584], ["Al", 0.8417, 0.7434, 0.8738], ["O", 0.7478, 0.8759, 0.7075], ["N", 0.1847, 0.3236, 0.9601], ["N", 0.7163, 0.0633, 0.7446], ["O", 0.2887, 0.0101, 0.853], ["Al", 0.5096, 0.8489, 0.9383], ["O", 0.823, 0.8891, 0.8586], ["Dy", 0.3146, 0.5634, 0.8775], ["Dy", 0.4405, 0.9499, 0.8807], ["O", 0.6859, 0.5742, 0.8661], ["O", 0.522, 0.2173, 0.702], ["Al", 0.3122, 0.4958, 0.9419], ["Dy", 0.0893, 0.9011, 0.7444], ["Al", 0.168, 0.8265, 0.8393], ["O", 0.0094, 0.068, 0.7496], ["Dy", 0.4759, 0.795, 0.8149], ["O", 0.6686, 0.8454, 0.6446], ["N", 0.1653, 0.8199, 0.963], ["Al", 0.8177, 0.5472, 0.7381], ["O", 0.4918, 0.9877, 0.9649], ["O", 0.4923, 0.6064, 0.7054], ["Dy", 0.8158, 0.259, 0.7732], ["O", 0.0987, 0.1086, 0.8281], ["O", 0.6143, 0.955, 0.8496], ["O", 0.3124, 0.1511, 0.6469], ["N", 0.1288, 0.9178, 0.6983], ["O", 0.9788, 0.9868, 0.6433], ["Dy", 0.1197, 0.1134, 0.6768], ["Dy", 0.0936, 0.3304, 0.8191], ["Al", 0.1477, 0.2648, 0.7475], ["O", 0.4606, 0.9129, 0.7106], ["Dy", 0.5165, 0.0951, 0.7435], ["O", 0.3982, 0.4744, 0.9097], ["Dy", 0.0402, 0.13, 0.878], ["O", 0.4986, 0.196, 0.8956], ["Al", 0.6852, 0.1172, 0.8279], ["O", 0.6973, 0.3672, 0.7543], ["O", 0.6978, 0.2513, 0.8517], ["O", 0.4831, 0.5085, 0.9635], ["O", 0.5312, 0.5512, 0.7629], ["O", 0.1563, 0.8283, 0.8], ["Al", 0.1978, 0.6826, 0.9453], ["Dy", 0.8646, 0.5535, 0.9367], ["O", 0.308, 0.0742, 0.7603], ["O", 0.212, 0.5674, 0.9191], ["Dy", 0.5504, 0.7925, 0.736], ["Al", 0.7075, 0.9345, 0.8851], ["O", 0.667, 0.3348, 0.6459], ["Al", 0.6873, 0.2442, 0.8914], ["O", 0.8441, 0.1962, 0.9642], ["Dy", 0.2998, 0.1512, 0.8053], ["O", 0.1785, 0.8268, 0.644], ["N", 0.2241, 0.1587, 0.9043], ["O", 0.4225, 0.3052, 0.8447], ["O", 0.0079, 0.0006, 0.963], ["Al", 0.6891, 0.3551, 0.6839], ["O", 0.351, 0.6643, 0.7745], ["Dy", 0.6915, 0.6867, 0.6745], ["O", 0.2536, 0.2989, 0.7145], ["Dy", 0.491, 0.4032, 0.7245], ["O", 0.9878, 0.7326, 0.8546], ["N", 0.8616, 0.1589, 0.8135], ["O", 0.1218, 0.3573, 0.8652], ["Dy", 0.8796, 0.97, 0.8101], ["N", 0.3294, 0.1482, 0.961], ["O", 0.6721, 0.3706, 0.9609], ["Al", 0.8603, 0.0486, 0.7264], ["O", 0.8457, 0.7005, 0.7612], ["O", 0.3368, 0.6778, 0.6443], ["O", 0.8517, 0.6724, 0.6449], ["O", 0.3539, 0.678, 0.9639], ["O", 0.8664, 0.7411, 0.912], ["Dy", 0.0181, 0.6796, 0.6757], ["N", 0.7242, 0.5268, 0.7024], ["Al", 0.3837, 0.5151, 0.7868], ["Dy", 0.6933, 0.0179, 0.674], ["O", 0.1179, 0.4739, 0.6904], ["O", 0.6724, 0.8003, 0.7907], ["O", 0.0285, 0.5305, 0.9633], ["O", 0.9856, 0.4729, 0.809], ["O", 0.9411, 0.1552, 0.6939], ["Al", 0.6928, 0.6453, 0.7833], ["O", 0.5044, 0.514, 0.6462], ["O", 0.8452, 0.3405, 0.694], ["O", 0.2914, 0.7593, 0.8491], ["O", 0.8093, 0.4277, 0.8965], ["N", 0.4271, 0.5705, 0.8275], ["Al", 0.0006, 0.4384, 0.7191], ["O", 0.6818, 0.5275, 0.8117], ["N", 0.8726, 0.0032, 0.9124], ["O", 0.8312, 0.7037, 0.9654], ["O", 0.5653, 0.0806, 0.7979], ["Al", 0.3477, 0.1763, 0.8743], ["Dy", 0.1257, 0.6332, 0.7774], ["Al", 0.3275, 0.9791, 0.9502], ["O", 0.5188, 0.0086, 0.6446], ["Al", 0.7822, 0.0694, 0.9367], ["O", 0.5285, 0.7923, 0.8996], ["Dy", 0.8325, 0.4902, 0.8436], ["Al", 0.8486, 0.8551, 0.9399], ["Dy", 0.3209, 0.5143, 0.672], ["Dy", 0.4779, 0.3435, 0.9313], ["Al", 0.1652, 0.1525, 0.9437]]}, "structure_after_r2scan": {"lattice_angstrom": [[9.228, 5.328, 0.0], [-9.228, 5.328, 0.0], [0.0, 0.0, 45.088]], "sites_fractional": [["Si", 0.9978, 0.4968, 0.6069], ["Si", 0.1671, 0.8296, 0.6075], ["Si", 0.9938, 0.9943, 0.6077], ["Si", 0.16, 0.3271, 0.6078], ["Si", 0.3319, 0.6676, 0.6084], ["Si", 0.3279, 0.1617, 0.6102], ["Si", 0.4994, 0.4988, 0.6092], ["Si", 0.6651, 0.8336, 0.6076], ["Si", 0.5027, 0.9999, 0.6078], ["Si", 0.6652, 0.332, 0.6095], ["Si", 0.837, 0.666, 0.6079], ["Si", 0.8324, 0.1671, 0.6058], ["C", 0.1649, 0.6636, 0.5935], ["C", 0.3339, 0.9992, 0.5949], ["C", 0.1638, 0.1632, 0.5947], ["C", 0.3307, 0.497, 0.5954], ["C", 0.4988, 0.8321, 0.5938], ["C", 0.4967, 0.3304, 0.5959], ["C", 0.6673, 0.6659, 0.5951], ["C", 0.8304, 0.9989, 0.5933], ["C", 0.6657, 0.1673, 0.5937], ["C", 0.8312, 0.4976, 0.5941], ["C", 0.001, 0.8318, 0.5937], ["C", 0.9992, 0.332, 0.5929], ["Si", 0.1663, 0.6661, 0.5519], ["Si", 0.3335, 0.0001, 0.5525], ["Si", 0.1665, 0.1662, 0.5524], ["Si", 0.3327, 0.4992, 0.5526], ["Si", 0.4997, 0.8332, 0.5521], ["Si", 0.4991, 0.3325, 0.553], ["Si", 0.6668, 0.6664, 0.5525], ["Si", 0.8326, 0.9996, 0.5517], ["Si", 0.6662, 0.1669, 0.552], ["Si", 0.8327, 0.4995, 0.5522], ["Si", 0.0003, 0.8329, 0.552], ["Si", 0.0002, 0.3333, 0.5515], ["C", 0.1667, 0.5, 0.5381], ["C", 0.3333, 0.8333, 0.5381], ["C", 0.1667, 1.0, 0.5381], ["C", 0.3333, 0.3333, 0.5381], ["C", 0.5, 0.6667, 0.5381], ["C", 0.5, 0.1667, 0.5381], ["C", 0.6667, 0.5, 0.5381], ["C", 0.8333, 0.8333, 0.5381], ["C", 0.6667, 1.0, 0.5381], ["C", 0.8333, 0.3333, 0.5381], ["C", 0.0, 0.6667, 0.5381], ["C", 0.0, 0.1667, 0.5381], ["Si", 0.1667, 0.5, 0.4961], ["Si", 0.3333, 0.8333, 0.4961], ["Si", 0.1667, 1.0, 0.4961], ["Si", 0.3333, 0.3333, 0.4961], ["Si", 0.5, 0.6667, 0.4961], ["Si", 0.5, 0.1667, 0.4961], ["Si", 0.6667, 0.5, 0.4961], ["Si", 0.8333, 0.8333, 0.4961], ["Si", 0.6667, 1.0, 0.4961], ["Si", 0.8333, 0.3333, 0.4961], ["Si", 0.0, 0.6667, 0.4961], ["Si", 0.0, 0.1667, 0.4961], ["C", 0.1667, 0.6667, 0.4821], ["C", 0.3333, 0.0, 0.4821], ["C", 0.1667, 0.1667, 0.4821], ["C", 0.3333, 0.5, 0.4821], ["C", 0.5, 0.8333, 0.4821], ["C", 0.5, 0.3333, 0.4821], ["C", 0.6667, 0.6667, 0.4821], ["C", 0.8333, 0.0, 0.4821], ["C", 0.6667, 0.1667, 0.4821], ["C", 0.8333, 0.5, 0.4821], ["C", 0.0, 0.8333, 0.4821], ["C", 0.0, 0.3333, 0.4821], ["Si", 0.1667, 0.6667, 0.4403], ["Si", 0.3333, 0.0, 0.4403], ["Si", 0.1667, 0.1667, 0.4403], ["Si", 0.3333, 0.5, 0.4403], ["Si", 0.5, 0.8333, 0.4403], ["Si", 0.5, 0.3333, 0.4403], ["Si", 0.6667, 0.6667, 0.4403], ["Si", 0.8333, 0.0, 0.4403], ["Si", 0.6667, 0.1667, 0.4403], ["Si", 0.8333, 0.5, 0.4403], ["Si", 0.0, 0.8333, 0.4403], ["Si", 0.0, 0.3333, 0.4403], ["C", 1.0, 0.5, 0.4264], ["C", 0.1667, 0.8333, 0.4264], ["C", 0.0, 0.0, 0.4264], ["C", 0.1667, 0.3333, 0.4264], ["C", 0.3333, 0.6667, 0.4264], ["C", 0.3333, 0.1667, 0.4264], ["C", 0.5, 0.5, 0.4264], ["C", 0.6667, 0.8333, 0.4264], ["C", 0.5, 1.0, 0.4264], ["C", 0.6667, 0.3333, 0.4264], ["C", 0.8333, 0.6667, 0.4264], ["C", 0.8333, 0.1667, 0.4264], ["Si", 1.0, 0.5, 0.3844], ["Si", 0.1667, 0.8333, 0.3844], ["Si", 0.0, 0.0, 0.3844], ["Si", 0.1667, 0.3333, 0.3844], ["Si", 0.3333, 0.6667, 0.3844], ["Si", 0.3333, 0.1667, 0.3844], ["Si", 0.5, 0.5, 0.3844], ["Si", 0.6667, 0.8333, 0.3844], ["Si", 0.5, 1.0, 0.3844], ["Si", 0.6667, 0.3333, 0.3844], ["Si", 0.8333, 0.6667, 0.3844], ["Si", 0.8333, 0.1667, 0.3844], ["C", 0.1667, 0.6667, 0.3704], ["C", 0.3333, 0.0, 0.3704], ["C", 0.1667, 0.1667, 0.3704], ["C", 0.3333, 0.5, 0.3704], ["C", 0.5, 0.8333, 0.3704], ["C", 0.5, 0.3333, 0.3704], ["C", 0.6667, 0.6667, 0.3704], ["C", 0.8333, 0.0, 0.3704], ["C", 0.6667, 0.1667, 0.3704], ["C", 0.8333, 0.5, 0.3704], ["C", 0.0, 0.8333, 0.3704], ["C", 0.0, 0.3333, 0.3704], ["H", 0.1667, 0.6667, 0.3467], ["H", 0.3333, 0.0, 0.3467], ["H", 0.1667, 0.1667, 0.3467], ["H", 0.3333, 0.5, 0.3467], ["H", 0.5, 0.8333, 0.3467], ["H", 0.5, 0.3333, 0.3467], ["H", 0.6667, 0.6667, 0.3467], ["H", 0.8333, 0.0, 0.3467], ["H", 0.6667, 0.1667, 0.3467], ["H", 0.8333, 0.5, 0.3467], ["H", 0.0, 0.8333, 0.3467], ["H", 0.0, 0.3333, 0.3467], ["Si", 0.0065, 0.503, 0.0], ["Si", 0.1619, 0.8274, 0.0002], ["Si", 0.0015, 0.9994, 0.0006], ["Si", 0.1676, 0.3287, 0.9976], ["Si", 0.3392, 0.6688, 0.0025], ["Si", 0.3338, 0.1632, 0.9994], ["Si", 0.4976, 0.5022, 0.9993], ["Si", 0.6697, 0.841, 0.9974], ["Si", 0.5015, 0.9999, 0.0014], ["Si", 0.6669, 0.3393, 0.9979], ["Si", 0.8317, 0.6738, 0.0011], ["Si", 0.8367, 0.173, 0.9993], ["C", 0.1703, 0.6666, 0.0148], ["C", 0.3329, 0.9977, 0.0141], ["C", 0.1678, 0.165, 0.0137], ["C", 0.3317, 0.4988, 0.0139], ["C", 0.5042, 0.8358, 0.0143], ["C", 0.5, 0.335, 0.0127], ["C", 0.6636, 0.6699, 0.0133], ["C", 0.8357, 0.0036, 0.0131], ["C", 0.6675, 0.1712, 0.0127], ["C", 0.836, 0.5039, 0.0122], ["C", 0.0, 0.8343, 0.0148], ["C", 0.0035, 0.3355, 0.0132], ["Si", 0.1673, 0.6664, 0.0563], ["Si", 0.3329, 0.9995, 0.0558], ["Si", 0.1667, 0.1663, 0.0556], ["Si", 0.3324, 0.4991, 0.0557], ["Si", 0.5013, 0.8336, 0.0561], ["Si", 0.4999, 0.3334, 0.0552], ["Si", 0.6656, 0.6676, 0.0554], ["Si", 0.8336, 0.0003, 0.0553], ["Si", 0.6667, 0.168, 0.0553], ["Si", 0.8335, 0.5002, 0.0552], ["Si", 0.0002, 0.8338, 0.0562], ["Si", 0.0011, 0.3337, 0.0553], ["C", 0.1667, 0.5, 0.0697], ["C", 0.3333, 0.8333, 0.0697], ["C", 0.1667, 1.0, 0.0697], ["C", 0.3333, 0.3333, 0.0697], ["C", 0.5, 0.6667, 0.0697], ["C", 0.5, 0.1667, 0.0697], ["C", 0.6667, 0.5, 0.0697], ["C", 0.8333, 0.8333, 0.0697], ["C", 0.6667, 1.0, 0.0697], ["C", 0.8333, 0.3333, 0.0697], ["C", 0.0, 0.6667, 0.0697], ["C", 0.0, 0.1667, 0.0697], ["Si", 0.1667, 0.5, 0.1117], ["Si", 0.3333, 0.8333, 0.1117], ["Si", 0.1667, 1.0, 0.1117], ["Si", 0.3333, 0.3333, 0.1117], ["Si", 0.5, 0.6667, 0.1117], ["Si", 0.5, 0.1667, 0.1117], ["Si", 0.6667, 0.5, 0.1117], ["Si", 0.8333, 0.8333, 0.1117], ["Si", 0.6667, 1.0, 0.1117], ["Si", 0.8333, 0.3333, 0.1117], ["Si", 0.0, 0.6667, 0.1117], ["Si", 0.0, 0.1667, 0.1117], ["C", 0.1667, 0.6667, 0.1257], ["C", 0.3333, 0.0, 0.1257], ["C", 0.1667, 0.1667, 0.1257], ["C", 0.3333, 0.5, 0.1257], ["C", 0.5, 0.8333, 0.1257], ["C", 0.5, 0.3333, 0.1257], ["C", 0.6667, 0.6667, 0.1257], ["C", 0.8333, 0.0, 0.1257], ["C", 0.6667, 0.1667, 0.1257], ["C", 0.8333, 0.5, 0.1257], ["C", 0.0, 0.8333, 0.1257], ["C", 0.0, 0.3333, 0.1257], ["Si", 0.1667, 0.6667, 0.1675], ["Si", 0.3333, 0.0, 0.1675], ["Si", 0.1667, 0.1667, 0.1675], ["Si", 0.3333, 0.5, 0.1675], ["Si", 0.5, 0.8333, 0.1675], ["Si", 0.5, 0.3333, 0.1675], ["Si", 0.6667, 0.6667, 0.1675], ["Si", 0.8333, 0.0, 0.1675], ["Si", 0.6667, 0.1667, 0.1675], ["Si", 0.8333, 0.5, 0.1675], ["Si", 0.0, 0.8333, 0.1675], ["Si", 0.0, 0.3333, 0.1675], ["C", 1.0, 0.5, 0.1814], ["C", 0.1667, 0.8333, 0.1814], ["C", 0.0, 0.0, 0.1814], ["C", 0.1667, 0.3333, 0.1814], ["C", 0.3333, 0.6667, 0.1814], ["C", 0.3333, 0.1667, 0.1814], ["C", 0.5, 0.5, 0.1814], ["C", 0.6667, 0.8333, 0.1814], ["C", 0.5, 1.0, 0.1814], ["C", 0.6667, 0.3333, 0.1814], ["C", 0.8333, 0.6667, 0.1814], ["C", 0.8333, 0.1667, 0.1814], ["Si", 1.0, 0.5, 0.2234], ["Si", 0.1667, 0.8333, 0.2234], ["Si", 0.0, 0.0, 0.2234], ["Si", 0.1667, 0.3333, 0.2234], ["Si", 0.3333, 0.6667, 0.2234], ["Si", 0.3333, 0.1667, 0.2234], ["Si", 0.5, 0.5, 0.2234], ["Si", 0.6667, 0.8333, 0.2234], ["Si", 0.5, 1.0, 0.2234], ["Si", 0.6667, 0.3333, 0.2234], ["Si", 0.8333, 0.6667, 0.2234], ["Si", 0.8333, 0.1667, 0.2234], ["C", 0.1667, 0.6667, 0.2374], ["C", 0.3333, 0.0, 0.2374], ["C", 0.1667, 0.1667, 0.2374], ["C", 0.3333, 0.5, 0.2374], ["C", 0.5, 0.8333, 0.2374], ["C", 0.5, 0.3333, 0.2374], ["C", 0.6667, 0.6667, 0.2374], ["C", 0.8333, 0.0, 0.2374], ["C", 0.6667, 0.1667, 0.2374], ["C", 0.8333, 0.5, 0.2374], ["C", 0.0, 0.8333, 0.2374], ["C", 0.0, 0.3333, 0.2374], ["H", 0.1667, 0.6667, 0.2611], ["H", 0.3333, 0.0, 0.2611], ["H", 0.1667, 0.1667, 0.2611], ["H", 0.3333, 0.5, 0.2611], ["H", 0.5, 0.8333, 0.2611], ["H", 0.5, 0.3333, 0.2611], ["H", 0.6667, 0.6667, 0.2611], ["H", 0.8333, 0.0, 0.2611], ["H", 0.6667, 0.1667, 0.2611], ["H", 0.8333, 0.5, 0.2611], ["H", 0.0, 0.8333, 0.2611], ["H", 0.0, 0.3333, 0.2611], ["O", 0.839, 0.1799, 0.6424], ["N", 0.2378, 0.3027, 0.7826], ["O", 0.0223, 0.3293, 0.7489], ["O", 0.9935, 0.4845, 0.6434], ["O", 0.3397, 0.8503, 0.9227], ["N", 0.6616, 0.0599, 0.9061], ["Dy", 0.3447, 0.9825, 0.6748], ["Al", 0.5341, 0.474, 0.8398], ["N", 0.0051, 0.5886, 0.7344], ["Al", 0.9767, 0.3262, 0.6646], ["O", 0.1379, 0.3163, 0.6454], ["N", 0.6769, 0.8639, 0.9583], ["Al", 0.8313, 0.7216, 0.8743], ["O", 0.7405, 0.8638, 0.7066], ["N", 0.1815, 0.3163, 0.9599], ["N", 0.7077, 0.0464, 0.7434], ["O", 0.2788, 0.9902, 0.8538], ["Al", 0.5049, 0.8382, 0.9389], ["O", 0.8109, 0.8664, 0.8592], ["Dy", 0.3006, 0.5422, 0.8774], ["Dy", 0.4349, 0.9335, 0.8807], ["O", 0.6752, 0.5537, 0.8664], ["O", 0.5174, 0.2068, 0.701], ["Al", 0.31, 0.4875, 0.9418], ["Dy", 0.0804, 0.8852, 0.7442], ["Al", 0.1595, 0.8064, 0.8403], ["O", 0.0049, 0.0518, 0.7472], ["Dy", 0.4645, 0.7684, 0.8156], ["O", 0.6665, 0.8408, 0.6443], ["N", 0.1621, 0.8131, 0.9627], ["Al", 0.8106, 0.5318, 0.738], ["O", 0.489, 0.9813, 0.9645], ["O", 0.4882, 0.5963, 0.7051], ["Dy", 0.8041, 0.2379, 0.7732], ["O", 0.0881, 0.0862, 0.8284], ["O", 0.6048, 0.9351, 0.8491], ["O", 0.3084, 0.144, 0.6469], ["N", 0.1214, 0.9042, 0.6982], ["O", 0.9769, 0.9832, 0.6431], ["Dy", 0.1158, 0.1033, 0.6771], ["Dy", 0.0802, 0.3051, 0.819], ["Al", 0.1402, 0.2478, 0.7469], ["O", 0.4501, 0.9002, 0.7108], ["Dy", 0.5104, 0.0864, 0.7427], ["O", 0.3904, 0.46, 0.9094], ["Dy", 0.0337, 0.11, 0.8782], ["O", 0.4922, 0.1795, 0.8958], ["Al", 0.6761, 0.098, 0.8277], ["O", 0.6901, 0.3498, 0.7531], ["O", 0.6917, 0.2324, 0.8518], ["O", 0.4801, 0.5017, 0.963], ["O", 0.5196, 0.5278, 0.7633], ["O", 0.1499, 0.81, 0.8011], ["Al", 0.1959, 0.6755, 0.9454], ["Dy", 0.86, 0.5402, 0.9372], ["O", 0.2988, 0.054, 0.7603], ["O", 0.2081, 0.5589, 0.9191], ["Dy", 0.5448, 0.7847, 0.7355], ["Al", 0.6995, 0.9175, 0.8857], ["O", 0.6655, 0.331, 0.6454], ["Al", 0.6813, 0.2285, 0.8915], ["O", 0.8399, 0.1874, 0.9636], ["Dy", 0.2889, 0.129, 0.8056], ["O", 0.1731, 0.8199, 0.6438], ["N", 0.2177, 0.144, 0.9047], ["O", 0.4125, 0.2832, 0.8448], ["O", 0.0041, 0.9935, 0.963], ["Al", 0.6854, 0.3461, 0.6834], ["O", 0.3391, 0.6425, 0.775], ["Dy", 0.6871, 0.6788, 0.6739], ["O", 0.2493, 0.288, 0.7143], ["Dy", 0.4859, 0.3948, 0.7236], ["O", 0.9773, 0.7122, 0.8547], ["N", 0.8509, 0.1331, 0.8132], ["O", 0.1099, 0.3359, 0.8652], ["Dy", 0.8662, 0.9425, 0.812], ["N", 0.3268, 0.1417, 0.9608], ["O", 0.668, 0.3634, 0.9609], ["Al", 0.8543, 0.0348, 0.7256], ["O", 0.8347, 0.6819, 0.7614], ["O", 0.3335, 0.6724, 0.6444], ["O", 0.8492, 0.6674, 0.6446], ["O", 0.3521, 0.6721, 0.9639], ["O", 0.8615, 0.7264, 0.9121], ["Dy", 0.0114, 0.6686, 0.6751], ["N", 0.7216, 0.5178, 0.7018], ["Al", 0.3716, 0.4925, 0.7868], ["Dy", 0.6919, 0.0126, 0.6733], ["O", 0.1128, 0.4625, 0.6906], ["O", 0.6598, 0.7776, 0.7915], ["O", 0.0273, 0.524, 0.9633], ["O", 0.973, 0.4493, 0.8088], ["O", 0.9352, 0.1432, 0.6933], ["Al", 0.6811, 0.6235, 0.7835], ["O", 0.5014, 0.5093, 0.6459], ["O", 0.8403, 0.3289, 0.6933], ["O", 0.2823, 0.7387, 0.8498], ["O", 0.8014, 0.4131, 0.8965], ["N", 0.4154, 0.547, 0.8276], ["Al", 0.9933, 0.423, 0.7191], ["O", 0.6711, 0.5058, 0.812], ["N", 0.8649, 0.987, 0.9121], ["O", 0.828, 0.6944, 0.9652], ["O", 0.5667, 0.0789, 0.7966], ["Al", 0.3402, 0.1575, 0.8749], ["Dy", 0.1146, 0.6142, 0.7782], ["Al", 0.3243, 0.9721, 0.9499], ["O", 0.5167, 0.0045, 0.6444], ["Al", 0.7781, 0.0573, 0.9368], ["O", 0.5208, 0.778, 0.9001], ["Dy", 0.8215, 0.4698, 0.8438], ["Al", 0.8448, 0.8432, 0.9401], ["Dy", 0.317, 0.5071, 0.6715], ["Dy", 0.4748, 0.3335, 0.9313], ["Al", 0.162, 0.1448, 0.9442]]}, "definitions": "The barrier for holes is the channel's valence edge less the insulator's, and that for electrons is the insulator's conduction edge less the channel's. By our own rule, the glass's valence edge passes over one filled level for every 20 anions, which in oxides usually puts it 0.2 to 0.7 eV under the highest, and with nitrogen can put it further. Its conduction edge passes over up to as many empty levels that are spread over fewer than ten atoms.", "run_times": ["r²SCAN and HSE06 on the channel's crystal in our DFT code (8 atoms): 8 s on 16 vCPUs (Intel Xeon).", "melt, quench and vibrations of the glass with PET-MAD, 6 runs (109 atoms): 1,668 to 1,944 s each on 4 vCPUs (AMD EPYC).", "r²SCAN relaxation of the glass in our DFT code, 6 runs (109 atoms): 128 to 731 s each on 16 vCPUs (AMD EPYC, Intel Xeon).", "levels of the glass in our DFT code, once with HSE06 and twice with dielectric-dependent PBE0, 6 runs (109 atoms): 187 to 543 s each on 16 vCPUs (AMD EPYC, Intel Xeon).", "melt and quench of the insulator on the channel with PET-MAD, 10 runs (283 atoms): 1,103 to 1,355 s each on 16 vCPUs (AMD EPYC).", "r²SCAN relaxation of the stack in our DFT code, 10 runs (379 atoms): 196 to 485 s each on 16 vCPUs (AMD EPYC, Intel Xeon)."]}